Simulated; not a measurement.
{"formula": "YbP", "space_group": "Fm-3m", "property": "the elastic constants, and the bulk, shear and Young's moduli", "method": {"name": "small strains, starting from the crystal as relaxed in r²SCAN+D4", "program": "our DFT code", "run_in": "r²SCAN+D4", "as_run": ["Our DFT code strained the relaxed crystal, in r²SCAN+D4."], "in_general": "The cell is strained slightly along each independent direction, its atoms are relaxed, and the elastic constants are read from the stresses, in the ground state's own method and magnetic order. The moduli are Hill's means for a dense polycrystal at 0 K. They say how a perfect crystal gives at first, and nothing of when it yields or breaks. Our DFT code, VASP or ABINIT gives the forces and stresses, and our own scripts fit the constants to them. Outside our DFT code they also relax the atoms, and they correct VASP's stress for its cutoff."}, "notes": ["Our DFT code strained the relaxed crystal, in r²SCAN+D4."], "caution": "Some of these results are doubtful; see the notes after them.", "values": {"bulk_modulus_in_GPa": 78, "shear_modulus_in_GPa": 40, "Young's_modulus_in_GPa": 102}, "structure": {"cell": {"a": 5.588}, "sites": [["Yb", "4a", 0, 0, 0], ["P", "4b", 0.5, 0.5, 0.5]], "relaxed_in": "r²SCAN+D4", "starting_structure": "a calculated one from the Materials Project"}, "notes_on_the_results": {"notes": ["Elastic constants in GPa (atoms relaxed under strains of about 2%, averaged over magnetic domains): C₁₁ = 187, C₁₂ = 23.6, C₄₄ = 23.5.", "A polycrystal, by Hill's mean: bulk modulus 78.1 GPa, shear modulus 39.8 GPa, Young's modulus 102 GPa, Poisson's ratio 0.28. The crystal is so anisotropic that the mean is only a rough guide, since Reuss's and Voigt's bounds put the shear modulus between 32.8 and 46.7 GPa.", "A scan of these strained cells with the program dftd4 found no sharp step in D4."]}, "run_times": {"this_calculation": ["Our DFT code, r²SCAN+D4 relaxation in a fixed cell for the elastic constants, with its SCF unconverged, 2 runs (4 atoms, 19×19×19 k-mesh, spin-polarised): 6.3 to 12 min each on 16 vCPUs.", "Our DFT code, r²SCAN+D4 relaxation in a fixed cell for the elastic constants, 5 runs (4 atoms, 19×19×19 k-mesh, spin-polarised, 1 step): 2.2 to 9.3 min each on 16 vCPUs (AMD EPYC), summing to 31 min.", "dftd4, D4 dispersion coefficients under strain (4 atoms): 1 s on 4 vCPUs (Intel Xeon).", "Together these used 13 vCPU-hours."]}}